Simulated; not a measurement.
{"formula": "CaLaAgSi3", "space_group": "Fmmm", "property": "relaxed structure and formation energy", "method": {"name": "r²SCAN", "program": "dft", "known_error": "On alloys and other crystals with few anions or none in our tests, it missed measured formation enthalpies by 0.05 eV per atom and volumes by 1.5% on average. Its competing phases and elements may have used any of our builds. Put on one zero, their energies agreed within 0.13 meV per atom in nine of ten, but about one magnetic run in fifty ended in another state."}, "notes": ["A learned potential took the relaxation's first steps, and DFT finished it. No distortion of lower symmetry was looked for, except any that an order of spins or orbitals brings, so the crystal may be unstable against one.", "The hull is built from a list of measured and predicted phases of these elements, in the same method. Most of those were relaxed by a learned potential and then loosely by DFT, which in a few left the potential's cell as it was.", "In our tests the cohesive energies of 22 transition metals missed by 0.4 eV per atom on average, and a compound carries its elements' errors in proportion.", "The states at the Fermi level are averaged over about 0.1 eV.", "A label such as Si1 counts that element's sites, in the structure's order.", "The formation energy is relative to fcc Ca, double hcp La, fcc Ag and diamond Si."], "structure": {"cell": {"a": 8.412, "b": 8.799, "c": 14.376}, "sites": [["Ca", "8h", 0, 0.2452, 0], ["La", "8f", 0.25, 0.25, 0.25], ["Ag", "8i", 0, 0, 0.3385], ["Si", "8i", 0, 0, 0.1644], ["Si", "16n", 0.2431, 0, 0.0817]], "relaxed_in": "r²SCAN", "before_relaxation": {"source": "a calculated one from the Open Quantum Materials Database", "space_group": "Fmmm", "cell": {"a": 8.443, "b": 8.704, "c": 14.419}, "sites": [["Ca", "8h", 0, 0.2453, 0], ["La", "8f", 0.25, 0.25, 0.25], ["Ag", "8i", 0, 0, 0.3394], ["Si", "8i", 0, 0, 0.1649], ["Si", "16n", 0.2418, 0, 0.0815]]}}, "values": {"formation_energy_eV_per_atom": -0.596, "energy_above_hull_meV_per_atom": 37, "cohesive_energy_eV_per_atom": 4.41, "band_gap_eV": 0.0, "states_at_fermi_level_per_eV_per_atom": 0.48, "unenhanced_sommerfeld_coefficient_mJ_per_K2_per_mol_of_atoms": 1.12, "density_g_per_cm3": 4.63, "volume_Å3_per_atom": 22.17, "magnetic_order": "none", "dimensions_of_bonding": 3, "is_polar": false, "nearest_neighbours_Å": {"Si–Si": 2.35, "Ag–Si": 2.45, "Ca–Si": 3.2, "La–Si": 3.27}, "neighbours": {"Ca": "10 Si (6 at 3.20 and 4 at 3.33 Å) and 2 Ag at 3.23 Å", "La": "8 Si (4 at 3.27 and 4 at 3.28 Å) and 4 Ag at 3.30 Å", "Ag": "3 Si (2 at 2.45 and 1 at 2.50 Å), 2 Ca at 3.23 Å and 4 La at 3.30 Å", "Si1": "2 Si at 2.36 Å, 1 Ag at 2.50 Å, 2 Ca at 3.20 Å and 4 La at 3.28 Å", "Si2": "2 Si at 2.35 and 2.36 Å, 1 Ag at 2.45 Å, 4 Ca (2 at 3.20 and 2 at 3.33 Å) and 2 La at 3.27 Å"}, "lowest_mixture_of_other_formulas": [{"formula": "Ca2AgSi3", "space_group": "Fmmm", "share_of_atoms": 0.5, "formation_energy_eV_per_atom": -0.516, "structure_is_from": "the Materials Project"}, {"formula": "La2AgSi3", "space_group": "Fmmm", "share_of_atoms": 0.5, "formation_energy_eV_per_atom": -0.743, "structure_is_from": "OQMD"}], "energy_above_that_mixture_meV_per_atom": 34}, "notes_on_the_results": {"notes": ["The crystal lies 37 meV per atom above another structure of this formula, one from OQMD in space group Fmmm too but with its atoms arranged differently. That structure has a formation energy of −0.633 eV per atom and 22.1 Å³ per atom, and is listed with 12 atoms in its primitive cell. On its own mesh of k-points, that structure's gap is zero in r²SCAN.", "No lower state came from starting with parallel or opposed spins."]}, "run_times": {"relaxation_and_ground_state": ["The learned potential PET-MAD, first guess at the structure, which DFT may not use (12 atoms): 14 s on 4 vCPUs (Intel Xeon).", "r²SCAN single point, 7 runs (12 atoms): from 10 s (147 k-points, light settings) to 25 s (147 k-points, spin-polarised, light settings) on 4 vCPUs, summing to 2.2 min.", "r²SCAN single point, 5 runs: from 10 s (12 atoms, 360 k-points) to 19 s (24 atoms, 72 k-points, spin-polarised, light settings) on 16 vCPUs (AMD EPYC), summing to 76 s.", "r²SCAN relaxation (12 atoms, 147 k-points, 5 steps): 11 s on 16 vCPUs (AMD EPYC).", "r²SCAN single point with band energies (12 atoms, 192 k-points, bands at 160 k-points): 15 s on 16 vCPUs (AMD EPYC).", "Together these used 37 vCPU-minutes."]}}